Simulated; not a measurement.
{"formula": "La2In3Bi3", "space_group": "Pmmm", "property": "plasma frequency and Fermi velocity", "method": {"name": "r²SCAN+rVV10", "program": "The DFT code and BoltzTraP2 26.3.1", "known_error": "In our tests on 28 metals, its plasma frequencies missed the measured ones by 13% in the median and were mostly too high, most of all in the magnets Fe and FeSn, at 1.7 and 2.6 times the measured."}, "notes": ["BoltzTraP2 interpolated the bands from 2730 irreducible k-points. The sums over the Fermi surface are at 300 K, without spin–orbit coupling. The plasma frequency is Drude's, unscreened. All electrons are taken to have one mean free path λ, which isn't calculated. Correlations that make electrons heavier are left out."], "structure": {"cell": {"a": 4.865, "b": 4.966, "c": 9.564}, "sites": [["La", "2q", 0, 0, 0.2538], ["In", "1e", 0, 0.5, 0], ["In", "2t", 0.5, 0.5, 0.234], ["Bi", "1b", 0.5, 0, 0], ["Bi", "1d", 0.5, 0, 0.5], ["Bi", "1g", 0, 0.5, 0.5]], "relaxed_in": "r²SCAN+rVV10", "starting_structure": "a calculated one from the Alexandria database"}, "values": {"plasma_frequency_eV": 5.17, "rms_fermi_velocity_1e5_m_per_s": 8.19, "resistivity_times_mean_free_path_1e-16_ohm_m2": 16.1, "lowest_plasma_frequency_eV": 3.69, "highest_plasma_frequency_eV": 6.13, "resistivity_times_mean_free_path_along_best_axis_1e-16_ohm_m2": 12.0, "resistivity_times_mean_free_path_along_worst_axis_1e-16_ohm_m2": 26.8}, "ground_state": {"method": "r²SCAN+rVV10", "program": "dft", "energy_above_hull_meV_per_atom": 24, "magnetic_order": "none"}, "notes_on_the_results": {"notes": ["The plasma frequency is 6.13 eV along b, 5.40 along a and 3.69 along c, with a root mean square of 5.17. On their own k-mesh, these sums have 0.44 states per eV and atom at the Fermi level.", "The resistivity times λ is 12.0 × 10⁻¹⁶ Ω m² along b, 15.2 along a and 26.8 along c, with a harmonic mean of 16.1."]}, "run_times": {"this_property": ["r²SCAN+rVV10 single point with band energies, 10 runs (8 atoms, 196 k-points): from 10 s (bands at 69 k-points) to 34 s (bands at 1,365 k-points) on 16 vCPUs (AMD EPYC), summing to 3.3 min.", "BoltzTraP2, band interpolation and Boltzmann transport, 5 runs (8 atoms, 7 bands): from 6 s (69 irreducible k-points) to 45 s (2,730 irreducible k-points) on 4 vCPUs (AMD EPYC), summing to 75 s.", "Together these used 58 vCPU-minutes."]}}